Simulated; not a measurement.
{"formula": "La2Rh2Al", "space_group": "C2/c", "property": "orbital make-up of the electronic states", "method": {"name": "r²SCAN, with Löwdin's projections of the states", "program": "our DFT code", "known_error": "In our tests on 61 crystals, our DFT code and VASP agreed within 0.05 eV on a centre and 1 point on a share nine times in ten, but another choice of orbitals often changes a share by 10 to 60% of itself, and typically moves a centre by 0.1 eV, or by 0.3 for an early metal's d and 0.7 for a metal's p."}, "notes": ["Our DFT code projects the states on free atoms' orbitals, made orthogonal by Löwdin's method, and our own script averages over energy, so counts and shares are approximate.", "A shell's centre is the mean energy of the middle 80% of its filled states, over all its element's atoms, and its marks are the means around their 10% and 90% points. Its count includes its share of the bonds, so a formally empty shell has one too.", "Energies are from the Fermi level, and states are counted down to −12 eV, or −17 for La 5d and Al 3p. A shell may have gaps between its marks, so its centre is a mean and needn't be a level. Weight in a distant band can pull a mark far out, and the centre too.", "Densities of states are of both spins, and are converged to about 5%, except beside narrow peaks and in dips. Those at the Fermi level are averaged over about 0.1 eV, so beside a steep edge they take in its tail.", "The rest of the states lies in shells that aren't named, such as most elements' outer s, or in no orbital, as between the atoms. Most metals' empty p shells aren't projected on, so their neighbours' counts and shares take in part of that weight.", "The d shell of La is wide enough to take in part of the neighbours' states, so its weight in the filled states and at the Fermi level can be too high.", "The f shell of La is empty in the free atom, so its count is mixed in from other states, and its weight in the filled states and at the Fermi level depends much on the projection."], "values": {"filled_shells": {"La 5d": {"electrons_per_atom": 2.1, "centre_eV": -2.31, "lower_mark_eV": -4.6, "upper_mark_eV": -0.4}, "La 4f": {"electrons_per_atom": 0.2, "centre_eV": -1.89, "lower_mark_eV": -3.4, "upper_mark_eV": -0.3}, "Rh 4d": {"electrons_per_atom": 8.4, "centre_eV": -2.48, "lower_mark_eV": -3.6, "upper_mark_eV": -1.3}, "Al 3p": {"electrons_per_atom": 2.0, "centre_eV": -2.44, "lower_mark_eV": -4.0, "upper_mark_eV": -0.3}}, "states_at_the_fermi_level_per_eV_per_atom": 0.43, "mean_states_per_eV_per_atom_in_ranges_from_the_fermi_level": {"−1.5 to 0 eV": 0.64, "−0.3 to 0 eV": 0.56, "0 to 0.3 eV": 0.63, "0 to 1.5 eV": 0.88}, "shares_at_the_fermi_level_percent": {"La 5d": 46, "Rh 4d": 21, "Al 3p": 16, "La 4f": 5, "the rest": 13}, "states_at_the_fermi_level_per_eV_per_atom_of_its_element": {"La 5d": 0.49, "La 4f": 0.052, "Rh 4d": 0.22, "Al 3p": 0.34}}, "structure": {"cell": {"a": 10.253, "b": 5.79, "c": 7.784, "beta": 105.48}, "sites": [["La", "8f", 0.1476, 0.1472, 0.1509], ["Rh", "8f", 0.1293, 0.3657, 0.5097], ["Al", "4e", 0, 0.622, 0.25]], "relaxed_in": "r²SCAN", "starting_structure": "a calculated one from the Alexandria database"}, "ground_state": {"method": "r²SCAN", "program": "our DFT code", "energy_above_hull_meV_per_atom": 2, "magnetic_order": "none"}, "notes_on_the_results": {"notes": ["Within 1.5 eV of the Fermi level the density of states, per eV and atom and averaged over about 0.1 eV, is highest (1.20) at +1.10 eV. Within 1.5 eV of the Fermi level it is lowest (0.43) at the Fermi level."]}, "run_times": {"this_property": ["Our DFT code, r²SCAN single point with density of states (10 atoms, 245 k-points, 1,521-point k-mesh for the density of states): 42 s on 16 vCPUs (AMD EPYC)."]}}